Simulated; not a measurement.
{"formula": "Ba3NiSn2O9", "space_group": "P-3m1", "property": "Mössbauer parameters", "of": {"nucleus": "119Sn"}, "method": {"name": "r²SCAN", "program": "dft", "known_error": "In our tests its isomer shifts missed 27 measured ones by 0.12 mm/s on average, and its splittings were typically a quarter off, and too large for tin(II)."}, "notes": ["The isomer shift is against CaSnO₃ or SnO₂, from the density at the nucleus by a straight line that is fitted to the measured shifts of 27 sites. How well it ranks similar crystals hasn't been tested.", "Spin–orbit coupling is left out, which can move the gradients at and beside Sn. In our tests it moved some heavy elements' by next to nothing, and Bi's in Bi₂Se₃ by over half.", "The remaining notes are on the crystal's structure and ground state.", "r²SCAN+U can choose the wrong magnetic order, or give one to a crystal that really has none."], "caution": "The crystal's structure or ground state is in some doubt; see the notes after the results.", "structure": {"cell": {"a": 5.756, "c": 7.06}, "sites": [["Ba", "1a", 0, 0, 0], ["Ba", "2d", "1/3", "2/3", 0.3411], ["Ni", "1b", 0, 0, 0.5], ["Sn", "2d", "1/3", "2/3", 0.8296], ["O", "3e", 0.5, 0, 0], ["O", "6i", 0.1632, 0.8368, 0.6621]], "relaxed_in": "r²SCAN+U (U = 2.4 eV on Ni)", "starting_structure": "a calculated one from the Alexandria database"}, "values": {"sites": {"Sn": {"isomer_shift_mm_per_s": 0.11, "quadrupole_splitting_mm_per_s": 0.04, "Vzz_1e21_V_per_m2": -0.44, "asymmetry": 0, "Vzz_axis": "along c"}}}, "ground_state": {"method": "r²SCAN+U", "program": "dft", "energy_above_hull_meV_per_atom": 117, "magnetic_order": "ferrimagnetic"}, "notes_on_the_results": {"notes": ["The parameters are for atoms at rest. Velocities are for the γ ray of 23.87 keV. They are calculated without the U, on the structure that r²SCAN+U gave. The splitting has the sign of eQVzz, for the excited level's tabulated quadrupole moment Q of −132 mb (Stone, IAEA, INDC(NDS)-0833, 2021).", "By Löwdin's projections, Sn's valence shell holds 0.75 s and 1.50 p electrons, of which the p orbital along the axis of Vzz holds 0.50 electrons, and the two across it 0.50 each on average. These counts move charge from anions to cations, so they compare only between sites with like neighbours, and to about 0.03 electron. In our tests an imbalance of under 0.2 electron followed the gradient poorly. In a few test crystals an s electron was worth about +3.6 mm/s of shift, and a p electron −0.4.", "By the DFT code in r²SCAN the crystal has a gap, with moments of up to 0.00 μB, so these values are of another state than the DFT code's in r²SCAN+U.", "The remaining notes are on the crystal's structure and ground state.", "The electrons with a U may settle in several states, and this is the lowest that a search found in this cell.", "The ground state's Fermi level lies about 0.9 eV below a gap of about 1.1 eV, with 2 holes between them for every 15 atoms.", "The crystal comes out as a metal with its U, which suits insulators: a U favours moments, and an order of charges or orbitals that would open a gap can be missed."]}, "run_times": {"this_property": ["r²SCAN single point, 2 runs (15 atoms): 22 s (243 k-points) and 49 s (4×4×4 k-mesh, spin-polarised) on 4 vCPUs (AMD EPYC).", "r²SCAN single point (15 atoms, 243 k-points): 17 s on 4 vCPUs (AMD EPYC).", "r²SCAN single point with electric field gradients (15 atoms, 243 k-points): 18 s on 4 vCPUs (AMD EPYC).", "Together these used 7.1 vCPU-minutes."]}}